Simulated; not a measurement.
{"formula": "PdPt5Sb2", "space_group": "Pbam", "property": "electric field gradients and quadrupole couplings", "method": {"name": "r²SCAN", "program": "our DFT code", "known_error": "These runs use's own PAW data, which differ from the ground state's."}, "notes": ["The gradients are for atoms at rest. Vzz is the tensor's principal value of largest size. A coupling is the size of eQVzz/h, for the isotope's tabulated quadrupole moment Q (Stone, IAEA, INDC(NDS)-0833, 2021). A site's number counts its element's sites in the structure's order.", "Spin–orbit coupling is left out, which can move the gradients at and beside Pt and Sb. In our tests it moved some heavy elements' by next to nothing, and Bi's in Bi₂Se₃ by over half."], "caution": "Some of these results are doubtful; see the notes after them.", "structure": {"cell": {"a": 5.427, "b": 13.879, "c": 3.64}, "sites": [["Pd", "2a", 0, 0, 0], ["Pt", "2c", 0, 0.5, 0], ["Pt", "4g", 0.0598, 0.2662, 0], ["Pt", "4h", 0.2286, 0.1312, 0.5], ["Sb", "4h", 0.2451, 0.3843, 0.5]], "relaxed_in": "r²SCAN", "starting_structure": "a calculated one from the Alexandria database"}, "values": {"sites": {"Pd": {"Vzz_1e21_V_per_m2": -10.1, "asymmetry": 0.27, "isotope": "105Pd", "quadrupole_coupling_size_MHz": 162, "highest_NQR_line_MHz": 47.9}, "Pt1": {"Vzz_1e21_V_per_m2": -22.7, "asymmetry": 0.01, "Vzz_axis": "at 25° to its shortest bond (to Pd)"}, "Pt2": {"Vzz_1e21_V_per_m2": -18.2, "asymmetry": 0.36, "Vzz_axis": "at 89° to its shortest bond (to Sb)"}, "Pt3": {"Vzz_1e21_V_per_m2": 13.2, "asymmetry": 0.84, "Vzz_axis": "along a (towards a neighbouring Sb)"}, "Sb": {"Vzz_1e21_V_per_m2": -7.67, "asymmetry": 0.57, "isotope": "121Sb", "quadrupole_coupling_size_MHz": 101, "highest_NQR_line_MHz": 28.6}}}, "ground_state": {"method": "r²SCAN", "program": "our DFT code", "energy_above_hull_meV_per_atom": 101, "magnetic_order": "none"}, "notes_on_the_results": {"notes": ["By Löwdin's projections in our DFT code, Pt1's d orbitals hold 9.12 electrons, and dxy + dx²−y² − (dxz + dyz)/2 − dz² is −0.06, with z along the axis of Vzz; Pt2's d orbitals hold 9.04 electrons, and dxy + dx²−y² − (dxz + dyz)/2 − dz² is −0.01, with z along the axis of Vzz; Pt3's d orbitals hold 9.10 electrons, and dxy + dx²−y² − (dxz + dyz)/2 − dz² is +0.15, with z along the axis of Vzz. These counts move charge from anions to cations, so they compare only between sites with like neighbours, and to about 0.03 electron. A positive imbalance makes Vzz more positive, but uneven p orbitals, which aren't counted, often outweigh it.", "The gradient at Pd, Pt1, Pt2 and Pt3 is what is left of large parts that cancel. In our repeats of gradients over 0.3 × 10²¹ V/m² that passed our other checks, our DFT code's and VASP's sizes differed by over a quarter at 3 of 36 sites of Pd.", "At Pd and Sb, a coarser mesh of k-points may change the gradient by up to a quarter, or by 0.04 × 10²¹ V/m² where it is small.", "We haven't compared a gradient at Pt1, Pt2 and Pt3 with measurement, so the known error doesn't cover it.", "Where the asymmetry is near 1, Vzz's sign and axis say little."]}, "run_times": {"this_property": ["Our DFT code, r²SCAN single point with electric field gradients (16 atoms, 648 k-points): 3.1 min on 4 vCPUs (Intel Xeon).", "Our DFT code, r²SCAN single point with electric field gradients on a coarser k-mesh as a check (16 atoms, 330 k-points): 1.9 min on 4 vCPUs (Intel Xeon).", "Our DFT code, r²SCAN single point (16 atoms, 330 k-points): 38 s on 16 vCPUs (Intel Xeon).", "Together these used 30 vCPU-minutes."]}}